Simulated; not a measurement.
{"formula": "Cs2SrMgI6", "space_group": "Fm-3m", "property": "orbital make-up of the electronic states", "method": {"name": "r²SCAN+rVV10, with Löwdin's projections of the states", "program": "our DFT code", "known_error": "In our tests on 61 crystals, our DFT code and VASP agreed within 0.05 eV on a centre and 1 point on a share nine times in ten, but another choice of orbitals often changes a share by 10 to 60% of itself, and typically moves a centre by 0.1 eV, or by 0.3 for an early metal's d and 0.7 for a metal's p."}, "notes": ["Our DFT code projects the states on free atoms' orbitals, made orthogonal by Löwdin's method, and our own script averages over energy, so counts and shares are approximate.", "A shell's centre is the mean energy of the middle 80% of its filled states, over all its element's atoms, and its marks are the means around their 10% and 90% points. Its count includes its share of the bonds, so a formally empty shell has one too.", "Energies are from the valence-band top, and states are counted down to −17 eV. A shell may have gaps between its marks, so its centre is a mean and needn't be a level. Weight in a distant band can pull a mark far out, and the centre too.", "The shares of the highest filled and the lowest empty state are means over any states that are degenerate with them. Those within 0.3 eV can differ, since a flatter band nearby can outweigh that state.", "The empty d shell of Sr is projected on for the shares, and not for the counts.", "The empty d shell of Cs isn't projected on, so the other atoms' shares take in part of that weight.", "The d shell of Sr is wide enough to take in part of the neighbours' states, so its weight in the filled states can be too high.", "These states are calculated without spin–orbit coupling, which would split Cs 5p and I 5p.", "The remaining notes are on the crystal's structure and ground state.", "The gap of a halide in r²SCAN+rVV10 is typically 25 to 35% too narrow, by our tests.", "With spin–orbit coupling a gap in r²SCAN+rVV10 is usually too narrow, so it needn't be nearer the real one than the gap without."], "caution": "Some of these results are doubtful; see the notes after them.", "values": {"filled_shells": {"Cs 5p": {"electrons_per_atom": 6.0, "centre_eV": -7.55, "lower_mark_eV": -7.6, "upper_mark_eV": -7.5}, "I 5p": {"electrons_per_atom": 5.7, "centre_eV": -1.25, "lower_mark_eV": -2.6, "upper_mark_eV": -0.4}}, "shares_within_0.3_eV_of_the_valence_band_top_percent": {"I 5p": 99, "the rest": 1}, "shares_within_0.3_eV_of_the_conduction_band_bottom_percent": {"I 5p": 7, "Sr 4d": 1, "the rest": 92}, "shares_of_the_highest_filled_state_percent": {"I 5p": 100}, "shares_of_the_lowest_empty_state_percent": {"I 5p": 4, "the rest": 96}}, "structure": {"cell": {"a": 12.134}, "sites": [["Cs", "8c", 0.25, 0.25, 0.25], ["Sr", "4a", 0, 0, 0], ["Mg", "4b", 0.5, 0.5, 0.5], ["I", "24e", 0.2619, 0, 0]], "relaxed_in": "r²SCAN+rVV10", "starting_structure": "a calculated one from the Alexandria database"}, "ground_state": {"method": "r²SCAN+rVV10", "program": "our DFT code", "energy_above_hull_meV_per_atom": 40, "magnetic_order": "none"}, "notes_on_the_results": {"notes": ["The highest energy at which Cs 5p holds most of the states is −7.47 eV, and the next band begins 3.60 eV above that.", "The rest of the states lies in shells that aren't named, such as most elements' outer s, or in no orbital, as between the atoms. At the conduction-band bottom it is so large that the named shells are a poor description. Most metals' empty p shells aren't projected on, so their neighbours' counts and shares take in part of that weight."]}, "run_times": {"this_property": ["Our DFT code, r²SCAN+rVV10 single point with density of states, 2 runs (10 atoms, 4×4×4 k-mesh, 8×8×8 k-mesh for the density of states): 14 to 15 s each on 16 vCPUs (Intel Xeon).", "Of these, the runs added for the analysis of the shells (methods run: r²SCAN+rVV10) used 4.0 vCPU-minutes.", "Of these, the runs added for the analysis of the band edges (methods run: r²SCAN+rVV10) used 3.7 vCPU-minutes.", "A calculation may also rest on runs that weren't added for it."]}}